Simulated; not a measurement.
{"formula": "NpCm2O6", "space_group": "P-3m1", "property": "effective masses", "method": {"name": "r²SCAN without spin–orbit coupling or phonons, as the bare bands' conductivity masses, averaged over each edge's carriers at 300 K", "program": "The DFT code and BoltzTraP2 26.3.1"}, "notes": ["A carrier's mass is the harmonic mean over directions.", "The distance to the next band is the least at one k-point, among the states within 0.1 eV of the edge.", "The masses are averaged over magnetic domains.", "The moments are held in their order, which a real crystal may have lost at 300 K. Another order, even of nearly the same energy, can halve or double a heavy mass.", "Values are capped at 50 mₑ. A heavier mass is only rough, and the interpolation's noise can make it far too light.", "In reality an actinide's 5f bands are much changed by spin–orbit coupling and by correlation, which are left out, so the figures for any edge that is made of them are only a rough guide.", "The remaining notes are on the crystal's structure and ground state.", "Nearly all the compounds of Cm from which the hull is built are copies of like elements' compounds, so a missing competing phase is likelier than usual.", "A partly filled 5f shell has several states in r²SCAN, and a calculation can end in one that is up to 0.1 eV per atom above the lowest, with another gap and another ranking of the magnetic orders.", "The ground state's moments on neptunium are the spins alone, without the orbital moments that spin–orbit coupling brings. The real moments on neptunium, and their order, may be quite different, or they may vanish.", "r²SCAN puts the filled 5f levels of neptunium too high and the empty ones too low, so the real gap may be much wider than r²SCAN's, as it was by 1.5 to 2 eV in our tests of three dioxides.", "The ground state's two gaps alone don't show whether spin–orbit coupling has inverted the bands.", "With spin–orbit coupling a gap in r²SCAN is usually too narrow, unless the bands are inverted, so it needn't be nearer the real one than the gap without.", "r²SCAN can choose the wrong magnetic order, or give one to a crystal that really has none."], "caution": "Some of these results are doubtful; see the notes after them.", "values": {"electron_mass_mₑ": 11, "electron_masses_by_direction_mₑ": {"in the ab plane": 7.3, "along c": "over 50"}, "electron_density_of_states_mass_mₑ": 9.9, "effective_density_of_conduction_states_at_300_K_per_cm3": 7.8e+20, "distance_to_the_next_conduction_band_of_its_spin_eV": 0.14, "hole_mass_mₑ": 8.4, "hole_masses_by_direction_mₑ": {"in the ab plane": 6.5, "along c": 20}, "hole_density_of_states_mass_mₑ": 10, "effective_density_of_valence_states_at_300_K_per_cm3": 8.2e+20, "distance_to_the_next_valence_band_of_its_spin_eV": 0.0}, "structure": {"cell": {"a": 3.907, "c": 9.246}, "sites": [["Np", "1a", 0, 0, 0], ["Cm", "2d", "1/3", "2/3", 0.3385], ["O", "2c", 0, 0, 0.2108], ["O", "2d", "1/3", "2/3", 0.0569], ["O", "2d", "1/3", "2/3", 0.5941]], "relaxed_in": "r²SCAN", "starting_structure": "a guess, made by putting other elements into another crystal's structure, with its cell estimated from like compounds, by learned potentials and a fit to DFT's volumes"}, "ground_state": {"method": "r²SCAN", "program": "dft", "energy_above_hull_meV_per_atom": 0, "magnetic_order": "antiferromagnetic", "kind_of_order_is_decided_in_this_method": false}, "notes_on_the_results": {"notes": ["Spin–orbit coupling, which is left out, takes much of r²SCAN's gap, so the real masses may be far from these, and even several times lighter.", "Electrons: 7.26 mₑ in the ab plane and 4000 along c, with a harmonic mean of 10.9. Their density-of-states mass, with all bands and valleys, is 9.92 mₑ. At the edge's own wavevector, the next band of its spin lies 0.41 eV higher. Among the states within 0.1 eV of the edge, that vertical distance falls to about 0.14 eV.", "HSE06 puts a band edge in another valley, so the masses may differ from these.", "The gap of these bands, 0.48 eV, is well under HSE06's, 1.98, so their edges may be other states than the real ones, or have other shapes.", "The magnetic cell is twice as large as the crystal's primitive cell. That folds the bands, so the next band can be the same one, brought from another wavevector.", "The remaining notes are on the crystal's structure and ground state.", "The magnetic order is undecided, since the lowest states are too close to rank with confidence.", "The gap depends on the order: in r²SCAN and on the same k-points, another state, with a net moment of 15.0 μB per formula unit, has a gap that is 0.28 eV narrower.", "In its magnetic order, a distortion strains the crystal by up to 3.0% and shifts atoms by up to 0.05 Å, which is averaged out in the structure that is given."], "on_the_method": {"known_error": "We have no test on magnets or on bands as narrow as its electrons' and holes', whose masses depend strongly on the functional, and whose real carriers often hop as small polarons."}}, "run_times": {"this_property": ["r²SCAN single point with band energies, 5 runs (18 atoms, 200 k-points, spin-polarised): from 50 s (bands at 13 k-points) to 2.6 min (bands at 298 k-points) on 16 vCPUs (Intel Xeon), summing to 7.8 min.", "BoltzTraP2, band interpolation and Boltzmann transport (18 atoms, 10 bands, 343 irreducible k-points): 7 s on 4 vCPUs (AMD EPYC).", "Together these used 2.1 vCPU-hours."]}}